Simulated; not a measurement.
{"material": "amorphous Al₂Hf₂O₇ on monolayer WSe₂", "family": "amorphous insulators on monolayer channels", "design": {"channel": "WSe2", "host": "Hf", "guest": "Al", "share": 0.5, "nitrogen": 0}, "what": "one periodic stack of amorphous Al₂Hf₂O₇ and monolayer WSe₂, with two interfaces", "formula": "Al24Hf24W12H8O88Se24", "method": "A stack is periodic, with one perfect trigonal prismatic sheet of 12 formula units between the two faces of a film of the insulator. The film was melted and quenched alone by the learned potential PET-MAD, with every mass set to 25 u, and four hydrogens on each face, which extra anions balance (two H₂O in an oxide). Restraints kept it within 21 Å, the anions apart, and each hydrogen on an anion near its face. That potential, with D3's dispersion, laid the sheet on the film and set the stack's height. Then r²SCAN+rVV10 relaxed its atoms for up to about eight steps at Γ, and r²SCAN at one other k-point lined up the sheet and the film's middle by the potentials at their atoms. The insulator's edges are medians over 6 cells of the glass alone, which PET-MAD quenched and r²SCAN relaxed. They are from PBE0 with 1/ε∞ of exact exchange, in one snapshot of PET-MAD's zero-point and 300 K vibrations. The sheet is cut from the 2H crystal, as r²SCAN+rVV10 relaxes that. Its edges are the free sheet's in HSE06, each moved as spin–orbit coupling moves r²SCAN's. The code is our DFT code, but for the crystal, the spin–orbit shifts and the glass's ε∞, which are VASP's.", "check_against_measurements": {"summary": "This method failed its check, against 20 barriers for holes by photoemission on MoS₂ and WS₂ of one or more layers. A change of insulator was 1.31 eV off (root mean square), where 0.5 was allowed and predicting no change gives 1.28. The values were 1.0 eV off, and the worst, one each of TiO₂ and ZnO, 2.5 eV. Three changes of channel on silica were 0.95 eV off, against 0.57. Six conduction edges by internal photoemission were from 0.4 eV too low to 1.4 eV too high. These figures are from before hydrogen was tethered to the anions in the melt. The channel's gap, which the barrier for electrons subtracts, is unchecked, as are the density, the permittivity and the bonds.", "properties": {}}, "caveats": ["The barriers rest on the dipoles of the film's faces, which the potential and the assumed amount of hydrogen set, and the standard errors leave that out. The potential feels no long-range field, and nothing keeps a film unpolarised. So a stack's barriers are for the film's middle, between faces whose own can differ by 2 eV. An insulator that is grown on a sheet may meet it quite differently, and its screening of the sheet's gap isn't included.", "A stack has a gap if r²SCAN gives it over 0.3 eV at its one k-point. The others are averaged in, and the mean is unsound if they are the majority.", "By our own rule, a cell is partly crystallised if its cations' strongest Bragg peak is over half a perfect crystal's. Glassy ones have 0.15 to 0.4 of it, and some lie between.", "The hybrid's gaps of these glasses can miss those of real films by about 2 eV either way. Silica's is 9.9 eV against a measured 8.9 (Afanas'ev and Stesmans, 2000).", "The quick quench leaves defects in some films, such as molecules of water, or silicon with under four anions."], "this_stack": {"electron_barrier_ev": 1.279, "hole_barrier_ev": 3.6, "r2scan_gap_at_one_k_point_ev": 2.299}, "mean_of_all_stacks": {"electron_barrier_ev": 1.553, "hole_barrier_ev": 3.326, "percent_with_a_gap": 100.0}, "partly_crystallised": false, "strongest_bragg_peak_of_the_cations": 0.198, "closest_pair_across_without_hydrogen": {"atoms": "Se–O", "angstrom": 3.0}, "hydrogens_on_no_anion": 0, "quench_ps": 14.4, "structure_from_learned_potential": {"lattice_angstrom": [[11.424, 0.0, 0.0], [-5.712, 9.894, 0.0], [0.0, 0.0, 26.841]], "sites_fractional": [["W", 0.1626, 0.6619, 0.0639], ["Se", 0.8285, 0.3285, 0.002], ["Se", 0.8294, 0.3286, 0.1261], ["W", 0.3289, 0.9948, 0.0643], ["Se", 0.996, 0.6621, 0.002], ["Se", 0.9961, 0.6627, 0.1259], ["W", 0.1621, 0.1628, 0.064], ["Se", 0.8289, 0.8289, 0.0016], ["Se", 0.8273, 0.8278, 0.125], ["W", 0.3288, 0.4958, 0.0638], ["Se", 0.9958, 0.1622, 0.002], ["Se", 0.9947, 0.1621, 0.1257], ["W", 0.4948, 0.8282, 0.0638], ["Se", 0.1625, 0.4955, 0.0016], ["Se", 0.1622, 0.4953, 0.1259], ["W", 0.4958, 0.3288, 0.0643], ["Se", 0.1628, 0.9956, 0.0024], ["Se", 0.1614, 0.9954, 0.1256], ["W", 0.6613, 0.6623, 0.0635], ["Se", 0.3299, 0.3286, 0.0021], ["Se", 0.3288, 0.3293, 0.1259], ["W", 0.8284, 0.9952, 0.0637], ["Se", 0.4949, 0.662, 0.0015], ["Se", 0.4955, 0.6622, 0.1258], ["W", 0.6626, 0.1621, 0.0642], ["Se", 0.3287, 0.8293, 0.0019], ["Se", 0.3288, 0.8283, 0.1261], ["W", 0.8301, 0.4954, 0.0642], ["Se", 0.4953, 0.1614, 0.0029], ["Se", 0.4957, 0.1621, 0.1262], ["W", 0.9948, 0.8282, 0.0638], ["Se", 0.6634, 0.4957, 0.0028], ["Se", 0.6627, 0.4963, 0.1259], ["W", 0.9957, 0.3292, 0.0638], ["Se", 0.6617, 0.9955, 0.0019], ["Se", 0.6622, 0.9948, 0.1259], ["O", 0.7744, 0.7019, 0.3539], ["O", 0.5329, 0.4653, 0.8126], ["O", 0.4337, 0.1741, 0.8152], ["O", 0.9975, 0.4026, 0.8186], ["O", 0.3152, 0.9946, 0.8977], ["O", 0.4453, 0.1545, 0.4068], ["O", 0.6828, 0.2292, 0.4368], ["Hf", 0.3557, 0.5225, 0.5852], ["Al", 0.7655, 0.6331, 0.5226], ["O", 0.8093, 0.0982, 0.3764], ["Al", 0.833, 0.3658, 0.4164], ["O", 0.6288, 0.8577, 0.7115], ["Hf", 0.8476, 0.9873, 0.7638], ["Hf", 0.5638, 0.8948, 0.634], ["Al", 0.9258, 0.6081, 0.4411], ["O", 0.9641, 0.1186, 0.5863], ["O", 0.7371, 0.744, 0.5587], ["O", 0.7762, 0.9112, 0.6352], ["O", 0.5368, 0.9218, 0.3701], ["O", 0.5659, 0.4309, 0.6366], ["Al", 0.6695, 0.7135, 0.3058], ["O", 0.901, 0.5932, 0.7642], ["Al", 0.8525, 0.919, 0.5733], ["O", 0.8403, 0.3161, 0.7388], ["O", 0.7234, 0.4064, 0.8166], ["O", 0.1973, 0.7467, 0.5271], ["Hf", 0.644, 0.0844, 0.5428], ["O", 0.3331, 0.273, 0.3145], ["Hf", 0.502, 0.9243, 0.7488], ["O", 0.5509, 0.7063, 0.3509], ["O", 0.3785, 0.806, 0.6852], ["Hf", 0.0071, 0.4798, 0.6329], ["Al", 0.9876, 0.3151, 0.7148], ["Al", 0.0822, 0.4073, 0.4085], ["O", 0.9432, 0.1203, 0.8164], ["Hf", 0.3752, 0.4538, 0.7691], ["O", 0.019, 0.7608, 0.4104], ["O", 0.1286, 0.1348, 0.6611], ["Al", 0.7443, 0.5122, 0.6247], ["Hf", 0.1927, 0.1808, 0.3621], ["O", 0.0143, 0.2753, 0.4554], ["O", 0.7428, 0.8931, 0.2993], ["O", 0.3203, 0.8463, 0.4167], ["O", 0.5574, 0.5536, 0.7227], ["O", 0.5002, 0.6883, 0.442], ["O", 0.2025, 0.9745, 0.4776], ["O", 0.9931, 0.9076, 0.5893], ["Hf", 0.6698, 0.7217, 0.6772], ["Al", 0.8693, 0.1078, 0.641], ["O", 0.0061, 0.0244, 0.326], ["O", 0.8184, 0.6762, 0.6546], ["Al", 0.9309, 0.2285, 0.3368], ["O", 0.0415, 0.0078, 0.7502], ["Hf", 0.4979, 0.3131, 0.5687], ["O", 0.3264, 0.1336, 0.5537], ["O", 0.8004, 0.4023, 0.6497], ["O", 0.8874, 0.1157, 0.709], ["O", 0.9303, 0.3665, 0.3661], ["O", 0.9928, 0.4959, 0.4439], ["O", 0.0857, 0.5116, 0.7042], ["O", 0.7636, 0.8731, 0.4074], ["Hf", 0.9456, 0.8814, 0.3796], ["O", 0.8309, 0.182, 0.5152], ["O", 0.996, 0.6428, 0.6026], ["Hf", 0.6322, 0.7897, 0.502], ["O", 0.6046, 0.2256, 0.5626], ["Al", 0.9023, 0.0212, 0.2744], ["Hf", 0.5569, 0.34, 0.4317], ["Hf", 0.6976, 0.5341, 0.7653], ["O", 0.2713, 0.26, 0.4322], ["Hf", 0.3198, 0.9776, 0.8242], ["O", 0.3429, 0.589, 0.7412], ["O", 0.9696, 0.2939, 0.6482], ["Al", 0.1508, 0.1699, 0.7226], ["Al", 0.6395, 0.6674, 0.4043], ["O", 0.4072, 0.1687, 0.6544], ["O", 0.334, 0.2933, 0.7266], ["Hf", 0.0325, 0.2848, 0.5316], ["Hf", 0.8519, 0.0715, 0.4515], ["O", 0.1188, 0.3016, 0.7485], ["O", 0.3494, 0.9764, 0.7416], ["O", 0.4833, 0.5931, 0.5272], ["Al", 0.2659, 0.6222, 0.6917], ["O", 0.1016, 0.8242, 0.6889], ["O", 0.62, 0.3567, 0.7231], ["O", 0.4869, 0.3653, 0.4957], ["O", 0.5816, 0.8743, 0.559], ["Al", 0.7009, 0.2673, 0.6977], ["O", 0.833, 0.9476, 0.5086], ["Hf", 0.0097, 0.8077, 0.7531], ["Al", 0.0383, 0.6153, 0.5391], ["O", 0.9213, 0.6424, 0.5045], ["Al", 0.0575, 0.2925, 0.8133], ["Al", 0.4731, 0.3211, 0.6865], ["O", 0.0129, 0.4512, 0.5573], ["Al", 0.169, 0.1108, 0.469], ["O", 0.0977, 0.2914, 0.3615], ["Hf", 0.518, 0.0333, 0.4268], ["O", 0.1222, 0.8535, 0.8098], ["O", 0.7151, 0.0892, 0.6151], ["O", 0.4355, 0.9543, 0.6037], ["O", 0.5328, 0.317, 0.9037], ["O", 0.1986, 0.9284, 0.6093], ["O", 0.2361, 0.3674, 0.8319], ["Al", 0.0199, 0.798, 0.6289], ["O", 0.6787, 0.9859, 0.7935], ["Al", 0.1937, 0.891, 0.4203], ["O", 0.645, 0.9737, 0.4667], ["O", 0.714, 0.6694, 0.4655], ["Hf", 0.3335, 0.9737, 0.6671], ["O", 0.2617, 0.657, 0.3283], ["O", 0.0153, 0.0394, 0.4309], ["O", 0.606, 0.6021, 0.2578], ["Hf", 0.1598, 0.109, 0.5924], ["Al", 0.8805, 0.4329, 0.7901], ["Al", 0.552, 0.3246, 0.8402], ["O", 0.2301, 0.5631, 0.6278], ["O", 0.1703, 0.9915, 0.3765], ["O", 0.2573, 0.5238, 0.4187], ["O", 0.9323, 0.9531, 0.2224], ["Al", 0.6897, 0.9265, 0.3581], ["O", 0.7658, 0.4772, 0.4185], ["O", 0.8028, 0.7683, 0.7539], ["Hf", 0.3829, 0.717, 0.3842], ["O", 0.7051, 0.4917, 0.5607], ["O", 0.423, 0.8824, 0.8154], ["O", 0.9077, 0.1739, 0.277], ["O", 0.517, 0.483, 0.4069], ["O", 0.2328, 0.4409, 0.5223], ["Hf", 0.3776, 0.4767, 0.4646], ["O", 0.4665, 0.0169, 0.4998], ["O", 0.1255, 0.1674, 0.522], ["O", 0.3235, 0.3407, 0.5971], ["Hf", 0.3001, 0.9403, 0.5417], ["O", 0.5123, 0.6814, 0.6328], ["O", 0.5903, 0.0862, 0.699], ["H", 0.0223, 0.9867, 0.2102], ["H", 0.6571, 0.6006, 0.2298], ["H", 0.2159, 0.5996, 0.3007], ["H", 0.3967, 0.353, 0.297], ["H", 0.5967, 0.3867, 0.9252], ["H", 0.2675, 0.368, 0.8652], ["H", 0.679, 0.0185, 0.8265], ["H", 0.3732, 0.0825, 0.912]]}, "structure_after_r2scan": {"lattice_angstrom": [[11.424, 0.0, 0.0], [-5.712, 9.894, 0.0], [0.0, 0.0, 26.841]], "sites_fractional": [["W", 0.1313, 0.649, 0.0681], ["Se", 0.7973, 0.3153, 0.0059], ["Se", 0.7979, 0.3148, 0.1307], ["W", 0.2981, 0.9813, 0.068], ["Se", 0.9643, 0.6484, 0.006], ["Se", 0.9648, 0.6491, 0.1306], ["W", 0.1308, 0.149, 0.068], ["Se", 0.7974, 0.8153, 0.0056], ["Se", 0.7961, 0.8143, 0.1302], ["W", 0.2977, 0.4816, 0.0681], ["Se", 0.9642, 0.1486, 0.0057], ["Se", 0.964, 0.1486, 0.1303], ["W", 0.4636, 0.8149, 0.0681], ["Se", 0.1309, 0.4819, 0.0059], ["Se", 0.1308, 0.4816, 0.1302], ["W", 0.4635, 0.3144, 0.0683], ["Se", 0.1308, 0.9816, 0.0059], ["Se", 0.1314, 0.9818, 0.1296], ["W", 0.6305, 0.6495, 0.068], ["Se", 0.2979, 0.3151, 0.0057], ["Se", 0.2972, 0.315, 0.1304], ["W", 0.7978, 0.9817, 0.0681], ["Se", 0.4637, 0.6486, 0.0057], ["Se", 0.4638, 0.6485, 0.1304], ["W", 0.6311, 0.1488, 0.0683], ["Se", 0.2976, 0.815, 0.0056], ["Se", 0.2977, 0.8151, 0.1305], ["W", 0.7988, 0.4819, 0.0685], ["Se", 0.4642, 0.1482, 0.0062], ["Se", 0.4641, 0.1481, 0.1305], ["W", 0.9632, 0.8146, 0.0681], ["Se", 0.6318, 0.4827, 0.0072], ["Se", 0.6309, 0.4822, 0.1303], ["W", 0.9639, 0.3149, 0.0681], ["Se", 0.6307, 0.9819, 0.006], ["Se", 0.6311, 0.9816, 0.1303], ["O", 0.7852, 0.7074, 0.3532], ["O", 0.5325, 0.4635, 0.8106], ["O", 0.4314, 0.1745, 0.8158], ["O", 0.9976, 0.3986, 0.8155], ["O", 0.3084, 0.9809, 0.8962], ["O", 0.4553, 0.1593, 0.4062], ["O", 0.6923, 0.2328, 0.4371], ["Hf", 0.3646, 0.5273, 0.5845], ["Al", 0.7766, 0.6382, 0.5213], ["O", 0.8196, 0.1015, 0.3758], ["Al", 0.8424, 0.369, 0.4163], ["O", 0.6384, 0.8615, 0.7114], ["Hf", 0.8467, 0.9865, 0.761], ["Hf", 0.5739, 0.9009, 0.6333], ["Al", 0.9364, 0.6123, 0.44], ["O", 0.974, 0.1217, 0.5855], ["O", 0.7464, 0.7473, 0.558], ["O", 0.7842, 0.9143, 0.6344], ["O", 0.5475, 0.9263, 0.37], ["O", 0.5781, 0.4442, 0.6341], ["Al", 0.6792, 0.7174, 0.3049], ["O", 0.9014, 0.5914, 0.7631], ["Al", 0.8624, 0.9224, 0.5726], ["O", 0.8424, 0.3171, 0.7358], ["O", 0.7224, 0.4029, 0.8147], ["O", 0.2083, 0.7519, 0.5271], ["Hf", 0.6541, 0.0885, 0.5415], ["O", 0.3434, 0.2763, 0.3136], ["Hf", 0.5052, 0.9271, 0.7478], ["O", 0.5629, 0.7125, 0.3511], ["O", 0.3859, 0.8103, 0.6841], ["Hf", 0.0149, 0.4841, 0.6318], ["Al", 0.9931, 0.3189, 0.714], ["Al", 0.0919, 0.4109, 0.4076], ["O", 0.9451, 0.1172, 0.8142], ["Hf", 0.3742, 0.4509, 0.7679], ["O", 0.029, 0.7654, 0.4097], ["O", 0.1348, 0.1367, 0.66], ["Al", 0.7568, 0.5209, 0.6227], ["Hf", 0.2029, 0.1856, 0.3613], ["O", 0.0252, 0.28, 0.4549], ["O", 0.7511, 0.8968, 0.2985], ["O", 0.3295, 0.8504, 0.4157], ["O", 0.5562, 0.5447, 0.7192], ["O", 0.5097, 0.6919, 0.4414], ["O", 0.2116, 0.9784, 0.4767], ["O", 0.004, 0.9113, 0.588], ["Hf", 0.6757, 0.722, 0.676], ["Al", 0.8795, 0.1127, 0.6397], ["O", 0.0148, 0.0297, 0.3262], ["O", 0.8288, 0.6827, 0.6539], ["Al", 0.9409, 0.2321, 0.3359], ["O", 0.0392, 0.0055, 0.7471], ["Hf", 0.5083, 0.3173, 0.5684], ["O", 0.3365, 0.1394, 0.5517], ["O", 0.8071, 0.4065, 0.6475], ["O", 0.894, 0.1199, 0.7074], ["O", 0.9384, 0.3681, 0.366], ["O", 0.0034, 0.5005, 0.4429], ["O", 0.0927, 0.515, 0.7029], ["O", 0.7733, 0.8774, 0.4074], ["Hf", 0.9558, 0.8865, 0.379], ["O", 0.8418, 0.1863, 0.5145], ["O", 0.0049, 0.6481, 0.6014], ["Hf", 0.6414, 0.7942, 0.5014], ["O", 0.6147, 0.2304, 0.5609], ["Al", 0.9115, 0.0237, 0.2737], ["Hf", 0.5669, 0.3449, 0.4314], ["Hf", 0.698, 0.532, 0.7641], ["O", 0.2811, 0.2647, 0.4315], ["Hf", 0.3208, 0.9771, 0.8233], ["O", 0.3494, 0.5908, 0.7397], ["O", 0.9784, 0.2987, 0.6468], ["Al", 0.1532, 0.1689, 0.7216], ["Al", 0.6506, 0.6721, 0.4035], ["O", 0.4214, 0.1851, 0.6503], ["O", 0.3369, 0.2929, 0.725], ["Hf", 0.0423, 0.2898, 0.5309], ["Hf", 0.8625, 0.076, 0.4508], ["O", 0.1239, 0.3028, 0.7474], ["O", 0.36, 0.9864, 0.7402], ["O", 0.4932, 0.598, 0.527], ["Al", 0.2733, 0.6271, 0.6905], ["O", 0.1087, 0.8271, 0.6883], ["O", 0.6249, 0.3584, 0.7204], ["O", 0.4959, 0.3703, 0.4953], ["O", 0.5914, 0.8791, 0.5584], ["Al", 0.7046, 0.2698, 0.694], ["O", 0.8422, 0.9516, 0.5082], ["Hf", 0.009, 0.8055, 0.7504], ["Al", 0.0487, 0.6203, 0.5381], ["O", 0.9325, 0.6479, 0.5033], ["Al", 0.0594, 0.2894, 0.8126], ["Al", 0.4819, 0.3373, 0.6846], ["O", 0.0233, 0.4566, 0.5562], ["Al", 0.179, 0.1155, 0.4684], ["O", 0.1078, 0.2956, 0.3609], ["Hf", 0.5275, 0.0375, 0.4259], ["O", 0.1249, 0.855, 0.806], ["O", 0.7261, 0.0948, 0.6138], ["O", 0.4478, 0.9624, 0.602], ["O", 0.5391, 0.3254, 0.9034], ["O", 0.2124, 0.9378, 0.6092], ["O", 0.2374, 0.3639, 0.8312], ["Al", 0.0332, 0.8048, 0.6281], ["O", 0.6873, 0.0078, 0.7892], ["Al", 0.2035, 0.8955, 0.4193], ["O", 0.6547, 0.9782, 0.4662], ["O", 0.7236, 0.6741, 0.4647], ["Hf", 0.3533, 0.991, 0.6656], ["O", 0.2816, 0.6622, 0.3257], ["O", 0.025, 0.0436, 0.4308], ["O", 0.61, 0.5991, 0.2596], ["Hf", 0.1705, 0.1144, 0.5916], ["Al", 0.8803, 0.4308, 0.7883], ["Al", 0.5523, 0.3251, 0.8401], ["O", 0.2378, 0.5675, 0.6267], ["O", 0.1795, 0.9962, 0.3759], ["O", 0.2668, 0.5278, 0.418], ["O", 0.9433, 0.9481, 0.2246], ["Al", 0.699, 0.9294, 0.3575], ["O", 0.7759, 0.4813, 0.4182], ["O", 0.7999, 0.7648, 0.7521], ["Hf", 0.3938, 0.7213, 0.3839], ["O", 0.7171, 0.4962, 0.5587], ["O", 0.4252, 0.8831, 0.8135], ["O", 0.918, 0.1768, 0.2762], ["O", 0.5275, 0.4876, 0.4066], ["O", 0.2431, 0.4454, 0.5216], ["Hf", 0.3878, 0.4816, 0.4641], ["O", 0.4758, 0.0195, 0.4989], ["O", 0.1356, 0.1725, 0.5211], ["O", 0.3315, 0.346, 0.5974], ["Hf", 0.3108, 0.9462, 0.5408], ["O", 0.5187, 0.6861, 0.6322], ["O", 0.5896, 0.0867, 0.6937], ["H", 0.0336, 0.9724, 0.2152], ["H", 0.6515, 0.5954, 0.229], ["H", 0.2512, 0.6058, 0.2968], ["H", 0.4049, 0.3555, 0.2952], ["H", 0.6002, 0.4009, 0.9235], ["H", 0.2695, 0.3642, 0.8644], ["H", 0.6962, 0.0469, 0.8217], ["H", 0.3613, 0.0594, 0.9166]]}, "definitions": "The barrier for holes is the channel's valence edge less the insulator's, and that for electrons is the insulator's conduction edge less the channel's. By our own rule, the glass's valence edge passes over one filled level for every 20 anions, which in oxides usually puts it 0.2 to 0.7 eV under the highest, and with nitrogen can put it further. Its conduction edge passes over up to as many empty levels that are spread over fewer than ten atoms.", "run_times": ["r²SCAN and HSE06 on the channel in our DFT code, 2 runs (3 to 12 atoms): 24 to 45 s each on 16 vCPUs (AMD EPYC, Intel Xeon).", "melt, quench and vibrations of the glass with PET-MAD, 6 runs (110 atoms): 1,183 to 3,055 s each on 4 vCPUs (AMD EPYC, Intel Xeon).", "r²SCAN relaxation of the glass in our DFT code, 6 runs (110 atoms): 103 to 421 s each on 16 vCPUs (AMD EPYC, Intel Xeon).", "levels of the glass in our DFT code, once with HSE06 and twice with dielectric-dependent PBE0, 6 runs (110 atoms): 289 to 497 s each on 16 vCPUs (AMD EPYC).", "melt and quench of the film with PET-MAD, 16 runs (144 atoms): 2,312 to 3,103 s each on 4 vCPUs (AMD EPYC).", "relaxation of the sheet on the film with PET-MAD and D3, 16 runs (180 atoms): 333 to 708 s each on 4 vCPUs (AMD EPYC, Intel Xeon).", "r²SCAN+rVV10 relaxation of the stack in our DFT code, 16 runs (180 atoms): 97 to 566 s each on 16 vCPUs (AMD EPYC, Intel Xeon)."]}